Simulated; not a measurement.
{"formula": "K2ZnBr4", "space_group": "P2_1", "property": "Seebeck coefficient against doping and temperature", "of": {"carriers": "electrons"}, "method": {"name": "Boltzmann equation at a constant relaxation time, on HSE06's bands with spin–orbit coupling, as our own script fitted them to its levels and r²SCAN's", "program": "The DFT code and BoltzTraP2 26.3.1", "known_error": "In our only tests with gaps over 1 eV in r²SCAN, on three oxides and TiCoSb, whose gaps reach 2.2 eV, it fell short of all 14 measured coefficients, typically by a third."}, "notes": ["BoltzTraP2 interpolated the bands from 178 k-points that symmetry leaves distinct, and misses further points near the edges by about 1 meV.", "Each mass is that of one parabolic band with as many electrons and the same conductivity or Seebeck coefficient.", "The values without an axis are for grains of all orientations side by side. In so low a symmetry the axes are the conductivity's principal ones, which are found anew at each doping and temperature.", "While one sign of carrier conducts, the coefficient depends on how the relaxation time changes with energy, and not on its length. The second set of values has scattering in proportion to the density of states, which in doped crystals missed measurements by more, nearly always falling short, and sometimes had the wrong sign.", "The highest power factor is sought among the dopings of 10¹⁷ to 10²¹ per cm³ that give the coefficient the carriers' own sign, and leave the Fermi level within 0.5 eV of the gap.", "Doping only moves the Fermi level in the static crystal's bands, which is crude at 10²¹ per cm³. Phonon drag and polarons are left out, and whether the crystal can be so doped or so heated isn't calculated.", "The remaining notes are on the crystal's structure and ground state.", "The gap of a halide in r²SCAN+rVV10 is typically 25 to 35% too narrow, by our tests."], "caution": "Some of these results are doubtful; see the notes after them.", "values": {"net_doping_per_cm3": [1e+18, 1e+19, 1e+20, 1e+21], "seebeck_coefficient_microvolt_per_K": {"300 K": [-367, -180, -53, null], "600 K": [-458, -264, -100, null], "900 K": [-512, -316, -139, null]}, "seebeck_coefficient_with_scattering_by_density_of_states_microvolt_per_K": {"300 K": [-318, -139, -31, null], "600 K": [-407, -216, -64, null], "900 K": [-459, -264, -93, null]}, "seebeck_coefficient_by_axis_microvolt_per_K": {"best conducting": {"300 K": [-368, -181, -54, null], "600 K": [-459, -265, -102, null], "900 K": [-514, -318, -141, null]}, "second": {"300 K": [-367, -180, -53, null], "600 K": [-458, -264, -100, null], "900 K": [-512, -316, -139, null]}, "third": {"300 K": [-367, -180, -53, null], "600 K": [-457, -263, -99, null], "900 K": [-510, -314, -136, null]}}, "conductivity_over_relaxation_time_1e18_per_ohm_m_s": {"300 K": [0.073, 0.73, 6.7, null], "600 K": [0.07, 0.7, 6.5, null], "900 K": [0.067, 0.67, 6.3, null]}, "conductivity_over_relaxation_time_by_axis_1e18_per_ohm_m_s": {"best conducting": {"300 K": [0.077, 0.77, 7.2, null], "600 K": [0.075, 0.74, 7.0, null], "900 K": [0.072, 0.72, 6.8, null]}, "second": {"300 K": [0.074, 0.73, 6.7, null], "600 K": [0.071, 0.7, 6.6, null], "900 K": [0.068, 0.67, 6.3, null]}, "third": {"300 K": [0.069, 0.68, 6.2, null], "600 K": [0.066, 0.65, 6.0, null], "900 K": [0.063, 0.62, 5.8, null]}}, "fermi_level_above_the_conduction_band_bottom_eV": {"300 K": [-0.04, 0.03, 0.2, null], "600 K": [-0.15, -0.02, 0.18, null], "900 K": [-0.27, -0.08, 0.16, null]}, "conductivity_mass_in_electron_masses": {"300 K": [0.38, 0.39, 0.42, null], "600 K": [0.4, 0.4, 0.43, null], "900 K": [0.42, 0.42, 0.45, null]}, "seebeck_mass_in_electron_masses": {"300 K": [0.37, 0.38, 0.39, null], "600 K": [0.38, 0.38, 0.39, null], "900 K": [0.38, 0.39, 0.39, null]}, "highest_power_factor_over_relaxation_time_1e10_W_per_m_K2_s": {"300 K": 2.5, "600 K": 6.9, "900 K": 12}, "doping_at_that_power_factor_per_cm3": {"300 K": 2e+19, "600 K": 6e+19, "900 K": 1e+20}, "seebeck_coefficient_at_that_power_factor_microvolt_per_K": {"300 K": -130, "600 K": -135, "900 K": -139}, "gap_of_these_bands_eV": 4.92}, "structure": {"cell": {"a": 7.167, "b": 7.399, "c": 8.934, "beta": 108.71}, "sites": [["K", "2a", 0.2124, 0, 0.05], ["K", "2a", 0.2704, -0.0021, 0.571], ["Zn", "2a", 0.2189, 0.5308, 0.7961], ["Br", "2a", 0.0181, 0.2634, 0.7427], ["Br", "2a", 0.0241, 0.2702, 0.2703], ["Br", "2a", 0.4006, 0.5582, 0.073], ["Br", "2a", 0.419, 0.5506, 0.6272]], "relaxed_in": "r²SCAN+rVV10", "starting_structure": "a measured one from the Crystallography Open Database"}, "ground_state": {"method": "r²SCAN+rVV10", "program": "dft", "energy_above_hull_meV_per_atom": 0, "magnetic_order": "none"}, "notes_on_the_results": {"notes": ["The bands are r²SCAN's, corrected by a fit to HSE06's own levels at 36 k-points. Near the edges the fit misses a point that is left out of it by about 1 meV, on average.", "The bands have a gap of 4.92 eV, against a gap of 4.32 eV in r²SCAN with spin–orbit coupling.", "Within 0.3 eV of their bottom, the conduction bands have minima at Γ (one valley).", "A null Seebeck coefficient at one doping is where the Fermi level would lie over 0.5 eV beyond the gap, which wasn't calculated."]}, "run_times": {"this_property": ["r²SCAN single point (14 atoms, 24 k-points): 12 s on 4 vCPUs (AMD EPYC).", "r²SCAN single point (14 atoms, 90 k-points): 12 s on 16 vCPUs (AMD EPYC).", "r²SCAN single point with band energies (14 atoms, 24 k-points, bands at 73 k-points): 16 s on 16 vCPUs (AMD EPYC).", "r²SCAN single point with band energies (14 atoms, 24 k-points, bands at 5 k-points): 26 s on 4 vCPUs (Intel Xeon).", "r²SCAN+SOC single point with band energies, 5 runs (14 atoms, 24 k-points): from 17 s (bands at 6 k-points) to 66 s (bands at 106 k-points) on 16 vCPUs (AMD EPYC), summing to 3.0 min.", "Gaussian-process model of a hybrid's correction to the bands, 3 runs: 1 to 2 s each on 4 vCPUs (AMD EPYC), summing to 5 s.", "HSE06+SOC single point with band energies, 2 runs (14 atoms, 12 k-points, light settings): 83 s (bands at 12 k-points) and 2.5 min (bands at 18 k-points) on 32 vCPUs (AMD EPYC).", "BoltzTraP2, band interpolation and Boltzmann transport (14 atoms, 32 bands, 178 irreducible k-points): 6 s on 4 vCPUs (AMD EPYC).", "BoltzTraP2, band interpolation and search for valleys (14 atoms, 32 bands, 178 irreducible k-points): 2 s on 4 vCPUs (AMD EPYC).", "Together these used 3.0 vCPU-hours."]}}